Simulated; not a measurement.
{"formula": "Cu2In", "space_group": "P6_3/mmc", "property": "relaxed structure and formation energy", "method": {"name": "r²SCAN", "program": "dft", "known_error": "On alloys and other crystals with few anions or none in our tests, it missed measured formation enthalpies by 0.05 eV per atom and volumes by 1.5% on average."}, "notes": ["A learned potential took the relaxation's first steps, and DFT finished it. No distortion of lower symmetry was looked for, except any that an order of spins or orbitals brings, so the crystal may be unstable against one.", "The hull is built from a list of measured and predicted phases of these elements, in the same method. Most of those were relaxed by a learned potential and then loosely by DFT, which in a few left the potential's cell as it was.", "In our tests the cohesive energies of 22 transition metals missed by 0.4 eV per atom on average, and a compound carries its elements' errors in proportion.", "The states at the Fermi level are averaged over about 0.1 eV.", "A label such as Cu1 counts that element's sites, in the structure's order.", "The formation energy is relative to fcc Cu and tetragonal In.", "A real form can lie above another if it is made at high pressure or temperature. DFT can also misrank two forms, as r²SCAN puts rutile above anatase, and hcp Co above bcc."], "caution": "Some of these results are doubtful; see the notes after them.", "structure": {"cell": {"a": 4.405, "c": 5.31}, "sites": [["Cu", "2a", 0, 0, 0], ["Cu", "2c", "1/3", "2/3", 0.25], ["In", "2d", "1/3", "2/3", 0.75]], "relaxed_in": "r²SCAN", "before_relaxation": {"source": "a calculated one from the Materials Project", "space_group": "P6_3/mmc", "cell": {"a": 4.455, "c": 5.368}, "sites": [["Cu", "2a", 0, 0, 0], ["Cu", "2c", "1/3", "2/3", 0.25], ["In", "2d", "1/3", "2/3", 0.75]]}}, "values": {"formation_energy_eV_per_atom": 0.063, "energy_above_hull_meV_per_atom": 104, "cohesive_energy_eV_per_atom": 3.33, "band_gap_eV": 0.0, "states_at_fermi_level_per_eV_per_atom": 0.18, "unenhanced_sommerfeld_coefficient_mJ_per_K2_per_mol_of_atoms": 0.42, "density_g_per_cm3": 9.0, "volume_Å3_per_atom": 14.87, "magnetic_order": "none", "dimensions_of_bonding": 3, "is_polar": false, "nearest_neighbours_Å": {"Cu–In": 2.54, "Cu–Cu": 2.66}, "neighbours": {"Cu1": "8 Cu (2 at 2.66 and 6 at 2.87 Å) and 6 In at 2.87 Å", "Cu2": "5 In (3 at 2.54 and 2 at 2.66 Å) and 6 Cu at 2.87 Å", "In": "11 Cu (3 at 2.54, 2 at 2.66 and 6 at 2.87 Å)"}, "shortest_distances_of_other_pairs_Å": {"In–In": 3.68}, "lowest_mixture_of_other_formulas": [{"formula": "Cu10In7", "space_group": "C2/m", "share_of_atoms": 0.809, "formation_energy_eV_per_atom": -0.051, "structure_is_from": "the Materials Project"}, {"formula": "Cu", "share_of_atoms": 0.191}], "energy_above_that_mixture_meV_per_atom": 104}, "measured": ["Measured: formation enthalpy -24 kJ/mol (η)."], "notes_on_the_results": {"notes": ["Another structure of this formula, one from Alexandria in space group Fd-3m, lies 102 meV per atom below the crystal. That structure has a formation energy of −0.039 eV per atom and 14.6 Å³ per atom, and is listed with 6 atoms in its primitive cell. On its own mesh of k-points, that structure's gap is zero in r²SCAN.", "The relaxed crystal is itself among the listed phases, one from the Materials Project, and the Materials Project or the COD lists a sample in its space group.", "No lower state came from starting with parallel spins."]}, "run_times": {"relaxation_and_ground_state": ["r²SCAN single point, 5 runs (6 atoms): from 7 s (5×5×5 k-mesh, spin-polarised) to 26 s (448 k-points, spin-polarised, light settings) on 4 vCPUs, summing to 57 s.", "r²SCAN relaxation (6 atoms, 567 k-points, 4 steps): 19 s on 4 vCPUs (AMD EPYC).", "r²SCAN relaxation (6 atoms, 1,210 k-points, 4 steps): 19 s on 16 vCPUs (Intel Xeon).", "r²SCAN single point with band energies (6 atoms, 648 k-points, bands at 209 k-points): 14 s on 4 vCPUs (AMD EPYC).", "Together these used 11 vCPU-minutes."]}}